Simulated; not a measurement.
{"subject": "A step of wet etching: the Hf–O bond of Hf(OH)F₂–OHf(OH)₃, attacked in water by H₃PO₄, with 3 further water molecules", "context": "The cluster is a free molecule that stands for one site of HfO₂, with no lattice to hold it. A metal starts with at most four neighbours here, fewer than it has in many solids, and so may react far more easily than its film. Its levels include its uptake of water, which is taken to be fast, so they aren't like for like with a nonmetal's. It can take up only the case's own few waters, which it shares with any second metal, so it may still have too few. The etchant is met in hot phosphoric acid. Clusters and etchants are crossed systematically, so this needn't be a workable etch, and one step's rate isn't a film's etch rate.", "cluster_smiles": "[OH][Hf]([OH])([OH])[O:2][Hf:1]([OH])([F])[F]", "etchant_smiles": "[OH:3]P(O)(O)=O", "numbered_atoms": "1 is the centre, 2 leaves it, and 3 or an atom like it attacks. Protons on N, O, S and halogens are free to move, so the names are of the starting forms.", "total_charge": 0, "method": {"search": "A learned potential (OrbMol-v2), with a correction for the solvent that we fitted to DFT, searched at random for the complexes, intermediates and saddles, with protons passing directly or by way of the other molecules. It kept only paths on which the named etchant breaks the named bond, though a water may bind the centre too, and which leave the cluster's other bonds whole. So an attack by another of the molecules, on another bond or on a capping group may be faster. It also left out structures with a further bridge to a metal, which can be much lower. Most of that search ran on a quicker network that we taught to copy the potential, which then refined the lowest. A second search tried more of the waters on each metal, and other ways of sharing them and their protons, at the minima and saddles of the likelier paths, and a third did so again at those that then seemed to decide the barrier. DFT converged those that seemed clearly lower, and ωB97M-V chose among them. B3LYP-D4 binds each of a metal's ligands about 10 kJ/mol more weakly than ωB97M-V. That, and its liking for H₃O⁺, were then allowed for in choosing those forms, the paths and the side wells. All structures are closed shells, so no path by way of radicals, or of the solid's own electrons and holes, was searched.", "structures_and_vibrations": "B3LYP-D4 in PySCF, in a C-PCM continuum of water with SMD's radii (but at least 2 Å for metals), then converged the lowest candidates, followed each saddle downhill to both its ends by relaxations in short steps, and gave the vibrations, by differences of its forces. Its basis is def2-SVP on H to F, and def2-TZVP on heavier atoms without the main groups' f functions, with diffuse functions on N, chalcogens and halogens. Every structure, vibration and energy here is from DFT or beyond. ", "energies": "Final energies are single points by PySCF, in the def2-TZVPD basis with density fitting, in SMD's continuum of water at 25 °C, with SMD18's radii for Br and I and at least 2 Å for each metal. Elements past Kr have def2's scalar-relativistic core potentials, and there is no other relativity, no spin–orbit coupling and no counterpoise correction. The second continuum is C-PCM, with 1.2 times the van der Waals radii (1.32 Å for H, and at least 2.4 Å for metals) and no surface tensions. The values in a vacuum are on the same structures. There most ions with two or more negative charges don't bind their last electrons, which only the basis holds in. CCSD(T) is a composite estimate of its basis limit in a vacuum, with ωB97M-V's solvation energy added: Hartree–Fock in quadruple zeta, MP2's correlation extrapolated from triple and quadruple zeta (both by PySCF), and Psi4's DLPNO-CCSD(T) less its local MP2 in triple zeta, with its normal cut-offs, but for a tight one on pairs and looser ones on triples. The bases are jun-cc-pV(n+d)Z for H, B to F and Al to Cl, cc-pwCVnZ for the d block, and aug-cc-pwCVnZ less its highest diffuse shell for the heavier p block, with core potentials from Cu on. The d block's outer cores and the heavier p block's d shells are correlated, and other cores are frozen. On 14 small reactions of ours, the local approximation was 0.014 eV (0.6% of their mean size) from canonical CCSD(T) on average, and at most 0.04 eV (3%), and bound every complex a little too weakly.", "charges_and_bond_orders": "Charges, Wiberg's bond orders (both in intrinsic atomic orbitals) and frontier levels are ωB97M-V's in SMD. Atoms are numbered by their lines in that point's own structure, and angles are in degrees.", "free_energies": "A free energy adds to each method's energy the zero-point and thermal terms of a rigid rotor and harmonic oscillator, with Grimme's free-rotor entropy for soft modes, at 1 mol/L. Each state is the lowest arrangement that was found for it, with no symmetry number or entropy of conformers, so values are for one bond. Changes of conformer and of hydrogen bonds, the moves of protons away from an intermediate's centre or within the reactants' and products' complexes, and a metal's uptake of water are all taken to be fast.", "barriers_and_rates": "The barrier is the largest rise in free energy along the path, from the separate reactants, their complex, or any intermediate that is reached before that rise's top. B3LYP-D4, with estimated thermal terms, judges which minima off the path are so reached. But where such a minimum seemed deep enough to raise the barrier, and its way in lay within about 30 kJ/mol of that top, ωB97M-V at 25 °C settles it for all methods. Every method's barrier is along the path that is lowest by ωB97M-V, which needn't be its own lowest. Rates are Eyring's, with no tunnelling or recrossing. The continuum is that of pure water at 25 °C at every temperature, which is a rough stand-in for a hot or concentrated bath, and its own entropy is counted in the energy. Bringing molecules together costs a gas's entropy here, so a barrier from the separate reactants probably grows too fast with temperature, by roughly 15 kJ/mol in 100 K, and these rates give no reliable activation energy."}, "known_errors": "These calculations missed their check against measurements, in every method. On 31 measured rates of molecules in water, ωB97M-V's barriers are 13 kJ/mol (17%) off on average, which is over a hundredfold in rate. It orders 49 of 53 clearly different pairs of molecules' rates rightly, but its differences are about as far off as the measured ones are large. Against 19 etch rates of Si, Ge and their compounds, each taken as one site's barrier, it's 27 kJ/mol (30%) off, and orders only 16 of 21 clear pairs rightly, so it doesn't predict selectivities. Its 22 activation energies are 30 kJ/mol (51%) too low on average. No molecule tested an oxidation, fluoride's attack on Si, or any bond of Si or Ge but Si–O, and nothing tested HfO₂, ZrO₂, a low-k film or any III–V compound but AlN. For metals, ωB97M-V's barriers are 15 kJ/mol (29%) too low on average for eight exchanges on dissolved Al and Ga. Against nine etch rates of metals' oxides they are 44 (54%) too low, and order only 8 of 14 clear pairs rightly. In our own tests, three new searches in place of the one, with an earlier and less thorough way of following them up, moved 102 barriers by 4 kJ/mol (6%) on average, 13 of them by over 10, and by at most 26. Converging and vibrating the structures again in a triple-zeta basis on every atom moved 21 smaller cases' barriers by 1.2 kJ/mol (1.4%) on average, and by at most 4. The forces leave out the grid's response. Adding it, on a finer grid, moved 34 structures' free energies by 0.3 kJ/mol on average (0.4% of a typical barrier), and by at most 3.", "separate_reactants": {"about": "The zero of every level is the cluster alone at 1 mol/L, and the etchant together with its waters at 1 mol/L, each in the continuum. Its metal has taken up no more water there, so the other levels include any that it then binds.", "cluster": {"centre": "Hf6", "centre's_charge": 1.98, "centre's_neighbours": [{"atoms": "Hf6–O5", "group": "O(Hf), which leaves", "length_ang": 1.943, "bond_order": 0.97, "charge": -0.85, "hydrogen_bonds_accepted": 0}, {"atoms": "Hf6–O7", "group": "OH", "length_ang": 1.971, "bond_order": 0.9, "charge": -0.88, "hydrogen_bonds_accepted": 0, "angle_from_the_leaving_atom": 102}, {"atoms": "Hf6–F8", "group": "F", "length_ang": 1.971, "bond_order": 0.71, "charge": -0.57, "hydrogen_bonds_accepted": 0, "angle_from_the_leaving_atom": 109}, {"atoms": "Hf6–F9", "group": "F", "length_ang": 1.972, "bond_order": 0.71, "charge": -0.57, "hydrogen_bonds_accepted": 0, "angle_from_the_leaving_atom": 110}], "highest_filled_eV": -11.119, "lowest_empty_eV": 0.502, "imaginary_modes_counted_as_real_per_cm": ["1i"]}, "etchant_with_its_waters": {"molecules": "H₃PO₄ + 3 H₂O", "highest_filled_eV": -11.023, "imaginary_modes_counted_as_real_per_cm": ["14i"]}}, "mechanism": "binding first: the metal takes a new group, beside its waters or in place of one, and the bond breaks afterwards", "lowest_path_found": [{"point": "the reactants' complex", "molecules": "Hf₂H₁₁O₈F₂⁺ + H₂PO₄⁻", "free_energy_at_25_C_kJ_per_mol": {"ωB97M-V": -117.9, "PBE0-D3(BJ)": -100.6, "r²SCAN-D4": -115.5, "LC-ωPBE-D3(BJ)": -118.6, "ωB97M-V in C-PCM": -151.2}, "energy_without_thermal_terms_by_ωB97M-V_kJ_per_mol": -194.2, "centre": "Hf6", "centre's_charge": 1.86, "centre's_neighbours": [{"atoms": "Hf6–O5", "group": "OH(Hf), which leaves", "length_ang": 2.136, "bond_order": 0.51, "charge": -0.81, "hydrogen_bonds_accepted": 0}, {"atoms": "Hf6–O7", "group": "OH", "length_ang": 2.034, "bond_order": 0.74, "charge": -0.82, "hydrogen_bonds_accepted": 1, "angle_from_the_leaving_atom": 87}, {"atoms": "Hf6–F8", "group": "F", "length_ang": 1.986, "bond_order": 0.7, "charge": -0.57, "hydrogen_bonds_accepted": 0, "angle_from_the_leaving_atom": 163}, {"atoms": "Hf6–F9", "group": "F", "length_ang": 1.976, "bond_order": 0.71, "charge": -0.56, "hydrogen_bonds_accepted": 0, "angle_from_the_leaving_atom": 98}, {"atoms": "Hf6–O15", "group": "OH₂", "length_ang": 2.242, "bond_order": 0.38, "charge": -0.71, "hydrogen_bonds_accepted": 0, "angle_from_the_leaving_atom": 80}, {"atoms": "Hf6–O17", "group": "OH₂", "length_ang": 2.249, "bond_order": 0.38, "charge": -0.72, "hydrogen_bonds_accepted": 0, "angle_from_the_leaving_atom": 87}]}, {"point": "saddle 1", "what": "Between the two ends of its descents, Hf6–O14 forms.", "unstable_mode_per_cm": "78i", "that_mode_mostly_changes": ["Hf6–O14"], "free_energy_at_25_C_kJ_per_mol": {"ωB97M-V": -101.4, "PBE0-D3(BJ)": -82.8, "r²SCAN-D4": -97.6, "LC-ωPBE-D3(BJ)": -103.1, "ωB97M-V in C-PCM": -126.0}, "energy_without_thermal_terms_by_ωB97M-V_kJ_per_mol": -178.9, "centre": "Hf6", "centre's_charge": 1.96, "centre's_neighbours": [{"atoms": "Hf6–O5", "group": "OH(Hf), which leaves", "length_ang": 2.087, "bond_order": 0.59, "charge": -0.8, "hydrogen_bonds_accepted": 0}, {"atoms": "Hf6–O7", "group": "OH", "length_ang": 2.019, "bond_order": 0.78, "charge": -0.82, "hydrogen_bonds_accepted": 1, "angle_from_the_leaving_atom": 92}, {"atoms": "Hf6–F8", "group": "F", "length_ang": 1.95, "bond_order": 0.76, "charge": -0.54, "hydrogen_bonds_accepted": 0, "angle_from_the_leaving_atom": 112}, {"atoms": "Hf6–F9", "group": "F", "length_ang": 1.964, "bond_order": 0.73, "charge": -0.56, "hydrogen_bonds_accepted": 0, "angle_from_the_leaving_atom": 132}, {"atoms": "Hf6–O14", "group": "O(P)", "length_ang": 3.506, "bond_order": 0.04, "charge": -1.04, "hydrogen_bonds_accepted": 1, "angle_from_the_leaving_atom": 68}, {"atoms": "Hf6–O15", "group": "OH₂", "length_ang": 2.216, "bond_order": 0.41, "charge": -0.72, "hydrogen_bonds_accepted": 0, "angle_from_the_leaving_atom": 84}]}, {"point": "intermediate 1", "what": "an intermediate with the bond whole, and a new group other than water on the metal", "molecules": "Hf₂H₁₃PO₁₂F₂", "free_energy_at_25_C_kJ_per_mol": {"ωB97M-V": -165.2, "PBE0-D3(BJ)": -136.0, "r²SCAN-D4": -154.6, "LC-ωPBE-D3(BJ)": -164.5, "ωB97M-V in C-PCM": -205.4}, "energy_without_thermal_terms_by_ωB97M-V_kJ_per_mol": -248.0, "centre": "Hf6", "centre's_charge": 1.83, "centre's_neighbours": [{"atoms": "Hf6–O5", "group": "OH(Hf), which leaves", "length_ang": 2.162, "bond_order": 0.47, "charge": -0.82, "hydrogen_bonds_accepted": 0}, {"atoms": "Hf6–O7", "group": "OH₂", "length_ang": 2.252, "bond_order": 0.38, "charge": -0.72, "hydrogen_bonds_accepted": 0, "angle_from_the_leaving_atom": 94}, {"atoms": "Hf6–F8", "group": "F", "length_ang": 1.992, "bond_order": 0.67, "charge": -0.58, "hydrogen_bonds_accepted": 0, "angle_from_the_leaving_atom": 89}, {"atoms": "Hf6–F9", "group": "F", "length_ang": 1.995, "bond_order": 0.68, "charge": -0.58, "hydrogen_bonds_accepted": 0, "angle_from_the_leaving_atom": 175}, {"atoms": "Hf6–O14", "group": "O(P)", "length_ang": 2.125, "bond_order": 0.53, "charge": -0.96, "hydrogen_bonds_accepted": 1, "angle_from_the_leaving_atom": 84}, {"atoms": "Hf6–O15", "group": "OH", "length_ang": 2.044, "bond_order": 0.72, "charge": -0.82, "hydrogen_bonds_accepted": 1, "angle_from_the_leaving_atom": 85}]}, {"point": "saddle 2", "what": "Between the two ends of its descents, H22 moves from O10 to O5.", "unstable_mode_per_cm": "511i", "that_mode_mostly_changes": ["O10–H22", "O5–H22"], "free_energy_at_25_C_kJ_per_mol": {"ωB97M-V": -131.5, "PBE0-D3(BJ)": -112.2, "r²SCAN-D4": -132.8, "LC-ωPBE-D3(BJ)": -134.0, "ωB97M-V in C-PCM": -149.4}, "energy_without_thermal_terms_by_ωB97M-V_kJ_per_mol": -213.0, "note": "By ωB97M-V, with the thermal terms, it lies under a neighbouring minimum, and so is no barrier from that side.", "centre": "Hf6", "centre's_charge": 1.9, "centre's_neighbours": [{"atoms": "Hf6–O5", "group": "OH₂(Hf), which leaves", "length_ang": 2.303, "bond_order": 0.32, "charge": -0.73, "hydrogen_bonds_accepted": 0}, {"atoms": "Hf6–O7", "group": "OH₂", "length_ang": 2.202, "bond_order": 0.41, "charge": -0.72, "hydrogen_bonds_accepted": 0, "angle_from_the_leaving_atom": 89}, {"atoms": "Hf6–F8", "group": "F", "length_ang": 1.972, "bond_order": 0.73, "charge": -0.56, "hydrogen_bonds_accepted": 0, "angle_from_the_leaving_atom": 88}, {"atoms": "Hf6–F9", "group": "F", "length_ang": 1.965, "bond_order": 0.75, "charge": -0.54, "hydrogen_bonds_accepted": 0, "angle_from_the_leaving_atom": 178}, {"atoms": "Hf6–O14", "group": "O(P)", "length_ang": 2.03, "bond_order": 0.73, "charge": -0.93, "hydrogen_bonds_accepted": 0, "angle_from_the_leaving_atom": 80}, {"atoms": "Hf6–O15", "group": "OH₂", "length_ang": 2.187, "bond_order": 0.43, "charge": -0.72, "hydrogen_bonds_accepted": 0, "angle_from_the_leaving_atom": 80}], "other_changing_bonds": [{"atoms": "O5–H22", "length_ang": 1.159, "bond_order": 0.46}, {"atoms": "O10–H22", "length_ang": 1.27, "bond_order": 0.36}]}, {"point": "intermediate 2", "what": "an intermediate with the bond whole, and a new group other than water on the metal", "molecules": "Hf₂H₁₃PO₁₂F₂", "free_energy_at_25_C_kJ_per_mol": {"ωB97M-V": -115.8, "PBE0-D3(BJ)": -96.3, "r²SCAN-D4": -115.5, "LC-ωPBE-D3(BJ)": -116.9, "ωB97M-V in C-PCM": -128.4}, "energy_without_thermal_terms_by_ωB97M-V_kJ_per_mol": -209.7, "centre": "Hf6", "centre's_charge": 1.9, "centre's_neighbours": [{"atoms": "Hf6–O5", "group": "OH₂(Hf), which leaves", "length_ang": 2.311, "bond_order": 0.3, "charge": -0.69, "hydrogen_bonds_accepted": 0}, {"atoms": "Hf6–O7", "group": "OH₂", "length_ang": 2.193, "bond_order": 0.43, "charge": -0.72, "hydrogen_bonds_accepted": 0, "angle_from_the_leaving_atom": 77}, {"atoms": "Hf6–F8", "group": "F", "length_ang": 1.964, "bond_order": 0.75, "charge": -0.54, "hydrogen_bonds_accepted": 0, "angle_from_the_leaving_atom": 178}, {"atoms": "Hf6–F9", "group": "F", "length_ang": 1.974, "bond_order": 0.72, "charge": -0.56, "hydrogen_bonds_accepted": 0, "angle_from_the_leaving_atom": 88}, {"atoms": "Hf6–O14", "group": "O(P)", "length_ang": 2.015, "bond_order": 0.76, "charge": -0.92, "hydrogen_bonds_accepted": 0, "angle_from_the_leaving_atom": 79}, {"atoms": "Hf6–O15", "group": "OH₂", "length_ang": 2.204, "bond_order": 0.41, "charge": -0.72, "hydrogen_bonds_accepted": 0, "angle_from_the_leaving_atom": 90}]}, {"point": "held point 1", "what": "No clearly lower saddle was found for this part, in which Hf6–O5 breaks. So B3LYP-D4 held that bond at a series of lengths, and relaxed each structure from its neighbour, starting from an arrangement that the learned potential had searched for. This is that scan's highest point.", "scan's_lengths_ang": [2.65, 2.81, 2.97, 3.13, 3.29, 3.45], "scan's_B3LYP-D4_energies_above_a_minimum_with_the_bond_whole_kJ_per_mol": [11.7, 11.2, 12.8, 14.5, 15.7, 14.7], "free_energy_at_25_C_kJ_per_mol": {"ωB97M-V": -116.5, "PBE0-D3(BJ)": -95.4, "r²SCAN-D4": -113.4, "LC-ωPBE-D3(BJ)": -115.8, "ωB97M-V in C-PCM": -137.1}, "energy_without_thermal_terms_by_ωB97M-V_kJ_per_mol": -198.1, "note": "By ωB97M-V, with the thermal terms, it lies under a neighbouring minimum, and so is no barrier from that side.", "centre": "Hf6", "centre's_charge": 1.89, "centre's_neighbours": [{"atoms": "Hf6–O5", "group": "OH₂(Hf), which leaves", "length_ang": 3.291, "bond_order": 0.04, "charge": -0.7, "hydrogen_bonds_accepted": 0}, {"atoms": "Hf6–O7", "group": "OH₂", "length_ang": 2.187, "bond_order": 0.44, "charge": -0.72, "hydrogen_bonds_accepted": 0, "angle_from_the_leaving_atom": 66}, {"atoms": "Hf6–F8", "group": "F", "length_ang": 1.987, "bond_order": 0.68, "charge": -0.59, "hydrogen_bonds_accepted": 0, "angle_from_the_leaving_atom": 73}, {"atoms": "Hf6–F9", "group": "F", "length_ang": 2.03, "bond_order": 0.58, "charge": -0.58, "hydrogen_bonds_accepted": 1, "angle_from_the_leaving_atom": 92}, {"atoms": "Hf6–O14", "group": "O(P)", "length_ang": 2.031, "bond_order": 0.7, "charge": -0.94, "hydrogen_bonds_accepted": 0, "angle_from_the_leaving_atom": 73}, {"atoms": "Hf6–O15", "group": "OH", "length_ang": 1.963, "bond_order": 0.97, "charge": -0.82, "hydrogen_bonds_accepted": 0, "angle_from_the_leaving_atom": 173}]}, {"point": "the products' complex", "molecules": "HfH₄PO₆F₂⁻ + HfH₉O₆⁺", "free_energy_at_25_C_kJ_per_mol": {"ωB97M-V": -142.8, "PBE0-D3(BJ)": -116.6, "r²SCAN-D4": -133.2, "LC-ωPBE-D3(BJ)": -141.6, "ωB97M-V in C-PCM": -190.5}, "energy_without_thermal_terms_by_ωB97M-V_kJ_per_mol": -215.7, "centre": "Hf6", "centre's_charge": 1.85, "centre's_neighbours": [{"atoms": "Hf6–O5", "group": "OH(Hf), which leaves", "length_ang": 4.023, "bond_order": 0, "charge": -0.82, "hydrogen_bonds_accepted": 1}, {"atoms": "Hf6–O3", "group": "OH", "length_ang": 2.039, "bond_order": 0.72, "charge": -0.83, "hydrogen_bonds_accepted": 1}, {"atoms": "Hf6–O7", "group": "OH₂", "length_ang": 2.243, "bond_order": 0.37, "charge": -0.72, "hydrogen_bonds_accepted": 0}, {"atoms": "Hf6–F8", "group": "F", "length_ang": 1.978, "bond_order": 0.71, "charge": -0.56, "hydrogen_bonds_accepted": 0}, {"atoms": "Hf6–F9", "group": "F", "length_ang": 1.986, "bond_order": 0.69, "charge": -0.57, "hydrogen_bonds_accepted": 0}, {"atoms": "Hf6–O12", "group": "O(P)", "length_ang": 2.22, "bond_order": 0.42, "charge": -0.97, "hydrogen_bonds_accepted": 1}, {"atoms": "Hf6–O14", "group": "O(P)", "length_ang": 2.179, "bond_order": 0.49, "charge": -1.0, "hydrogen_bonds_accepted": 0}]}], "barrier": {"at_25_C_kJ_per_mol": {"ωB97M-V": 56.5, "PBE0-D3(BJ)": 48.5, "r²SCAN-D4": 47.5, "LC-ωPBE-D3(BJ)": 53.3, "ωB97M-V in C-PCM": 94.3}, "range_over_the_methods_kJ_per_mol": 46.8, "that_range_as_percent_of_ωB97M-V's_barrier": 83, "by_ωB97M-V_it_runs": "from intermediate 3, a side well that is reached more easily than that top, to intermediate 2", "its_parts_by_ωB97M-V_kJ_per_mol": {"energy_in_a_vacuum": 129.8, "the_continuum": -90.9, "zero_point_energy": 5.9, "thermal_enthalpy": -9.6, "minus_T_times_entropy": 21.3}, "the_same_rise_by_the_structures'_B3LYP-D4_kJ_per_mol": 39.2}, "rates": [{"celsius": 25, "barrier_by_ωB97M-V_kJ_per_mol": 56.5, "log10_of_the_rate_per_second_with_1_mol_per_L_of_etchant": {"ωB97M-V": 2.9, "PBE0-D3(BJ)": 4.3, "r²SCAN-D4": 4.5, "LC-ωPBE-D3(BJ)": 3.4, "ωB97M-V in C-PCM": -3.7}}, {"celsius": 80, "barrier_by_ωB97M-V_kJ_per_mol": 59.7, "log10_of_the_rate_per_second_with_1_mol_per_L_of_etchant": {"ωB97M-V": 4.0, "PBE0-D3(BJ)": 5.3, "r²SCAN-D4": 5.6, "LC-ωPBE-D3(BJ)": 4.7, "ωB97M-V in C-PCM": -1.6}}, {"celsius": 160, "barrier_by_ωB97M-V_kJ_per_mol": 64.6, "log10_of_the_rate_per_second_with_1_mol_per_L_of_etchant": {"ωB97M-V": 5.2, "PBE0-D3(BJ)": 6.2, "r²SCAN-D4": 6.5, "LC-ωPBE-D3(BJ)": 5.7, "ωB97M-V in C-PCM": 0.6}}], "another_path": {"mechanism": "binding first: the metal takes a new group, beside its waters or in place of one, and the bond breaks afterwards", "points": ["the reactants' complex", "saddle 1", "intermediate 1", {"point": "saddle 3", "what": "Between the two ends of its descents, Hf6–O5 breaks.", "unstable_mode_per_cm": "78i", "that_mode_mostly_changes": ["O5–Hf6"], "free_energy_at_25_C_kJ_per_mol": {"ωB97M-V": -108.2, "PBE0-D3(BJ)": -89.1, "r²SCAN-D4": -104.6, "LC-ωPBE-D3(BJ)": -110.1, "ωB97M-V in C-PCM": -135.7}, "energy_without_thermal_terms_by_ωB97M-V_kJ_per_mol": -188.7, "centre": "Hf6", "centre's_charge": 1.94, "centre's_neighbours": [{"atoms": "Hf6–O5", "group": "OH(Hf), which leaves", "length_ang": 3.306, "bond_order": 0.05, "charge": -0.82, "hydrogen_bonds_accepted": 1}, {"atoms": "Hf6–O7", "group": "OH", "length_ang": 2.028, "bond_order": 0.73, "charge": -0.84, "hydrogen_bonds_accepted": 1, "angle_from_the_leaving_atom": 68}, {"atoms": "Hf6–F8", "group": "F", "length_ang": 1.95, "bond_order": 0.77, "charge": -0.54, "hydrogen_bonds_accepted": 0, "angle_from_the_leaving_atom": 175}, {"atoms": "Hf6–F9", "group": "F", "length_ang": 1.975, "bond_order": 0.72, "charge": -0.56, "hydrogen_bonds_accepted": 0, "angle_from_the_leaving_atom": 86}, {"atoms": "Hf6–O14", "group": "O(P)", "length_ang": 2.042, "bond_order": 0.67, "charge": -0.94, "hydrogen_bonds_accepted": 0, "angle_from_the_leaving_atom": 72}, {"atoms": "Hf6–O15", "group": "OH₂", "length_ang": 2.212, "bond_order": 0.4, "charge": -0.72, "hydrogen_bonds_accepted": 0, "angle_from_the_leaving_atom": 83}]}, "the products' complex"], "barrier_at_25_C_kJ_per_mol": {"ωB97M-V": 64.1, "PBE0-D3(BJ)": 54.8, "r²SCAN-D4": 56.3, "LC-ωPBE-D3(BJ)": 59.1, "ωB97M-V in C-PCM": 87.0}}, "a_third_path": {"mechanism": "binding first: the metal takes a new group, beside its waters or in place of one, and the bond breaks afterwards", "points": ["the reactants' complex", {"point": "saddle 4", "what": "Between the two ends of its descents, Hf6–O14 forms.", "unstable_mode_per_cm": "63i", "that_mode_mostly_changes": ["Hf6–O14"], "free_energy_at_25_C_kJ_per_mol": {"ωB97M-V": -96.5, "PBE0-D3(BJ)": -74.3, "r²SCAN-D4": -92.8, "LC-ωPBE-D3(BJ)": -92.5, "ωB97M-V in C-PCM": -135.7}, "energy_without_thermal_terms_by_ωB97M-V_kJ_per_mol": -181.8, "centre": "Hf6", "centre's_charge": 1.85, "centre's_neighbours": [{"atoms": "Hf6–O5", "group": "O(Hf), which leaves", "length_ang": 1.988, "bond_order": 0.83, "charge": -0.85, "hydrogen_bonds_accepted": 0}, {"atoms": "Hf6–O4", "group": "OH₂", "length_ang": 2.233, "bond_order": 0.39, "charge": -0.72, "hydrogen_bonds_accepted": 0, "angle_from_the_leaving_atom": 87}, {"atoms": "Hf6–F8", "group": "F", "length_ang": 1.973, "bond_order": 0.72, "charge": -0.56, "hydrogen_bonds_accepted": 0, "angle_from_the_leaving_atom": 114}, {"atoms": "Hf6–F9", "group": "F", "length_ang": 2.038, "bond_order": 0.58, "charge": -0.57, "hydrogen_bonds_accepted": 1, "angle_from_the_leaving_atom": 90}, {"atoms": "Hf6–O14", "group": "O(P)", "length_ang": 2.964, "bond_order": 0.1, "charge": -1.02, "hydrogen_bonds_accepted": 1, "angle_from_the_leaving_atom": 73}, {"atoms": "Hf6–O15", "group": "OH", "length_ang": 2.014, "bond_order": 0.8, "charge": -0.9, "hydrogen_bonds_accepted": 0, "angle_from_the_leaving_atom": 137}]}, {"point": "intermediate 3", "what": "an intermediate with the bond whole, and a new group other than water on the metal", "molecules": "Hf₂H₁₃PO₁₂F₂", "free_energy_at_25_C_kJ_per_mol": {"ωB97M-V": -172.3, "PBE0-D3(BJ)": -144.0, "r²SCAN-D4": -160.9, "LC-ωPBE-D3(BJ)": -169.1, "ωB97M-V in C-PCM": -222.7}, "energy_without_thermal_terms_by_ωB97M-V_kJ_per_mol": -248.7, "centre": "Hf6", "centre's_charge": 1.79, "centre's_neighbours": [{"atoms": "Hf6–O5", "group": "O(Hf), which leaves", "length_ang": 1.96, "bond_order": 0.92, "charge": -0.81, "hydrogen_bonds_accepted": 0}, {"atoms": "Hf6–O3", "group": "OH₂", "length_ang": 2.28, "bond_order": 0.34, "charge": -0.72, "hydrogen_bonds_accepted": 0, "angle_from_the_leaving_atom": 91}, {"atoms": "Hf6–F8", "group": "F", "length_ang": 1.987, "bond_order": 0.69, "charge": -0.57, "hydrogen_bonds_accepted": 0, "angle_from_the_leaving_atom": 99}, {"atoms": "Hf6–F9", "group": "F", "length_ang": 2.0, "bond_order": 0.66, "charge": -0.59, "hydrogen_bonds_accepted": 0, "angle_from_the_leaving_atom": 100}, {"atoms": "Hf6–O14", "group": "O(P)", "length_ang": 2.088, "bond_order": 0.59, "charge": -0.97, "hydrogen_bonds_accepted": 0, "angle_from_the_leaving_atom": 96}, {"atoms": "Hf6–O17", "group": "OH₂", "length_ang": 2.33, "bond_order": 0.29, "charge": -0.7, "hydrogen_bonds_accepted": 0, "angle_from_the_leaving_atom": 173}]}, {"point": "saddle 5", "what": "Between the two ends of its descents, H23 moves from O12 to O5.", "unstable_mode_per_cm": "849i", "that_mode_mostly_changes": ["O5–H23", "O12–H23"], "free_energy_at_25_C_kJ_per_mol": {"ωB97M-V": -146.6, "PBE0-D3(BJ)": -120.4, "r²SCAN-D4": -141.7, "LC-ωPBE-D3(BJ)": -146.3, "ωB97M-V in C-PCM": -184.7}, "energy_without_thermal_terms_by_ωB97M-V_kJ_per_mol": -230.8, "centre": "Hf6", "centre's_charge": 1.84, "centre's_neighbours": [{"atoms": "Hf6–O5", "group": "O(Hf), which leaves", "length_ang": 2.06, "bond_order": 0.66, "charge": -0.88, "hydrogen_bonds_accepted": 1}, {"atoms": "Hf6–O3", "group": "OH₂", "length_ang": 2.217, "bond_order": 0.4, "charge": -0.71, "hydrogen_bonds_accepted": 0, "angle_from_the_leaving_atom": 84}, {"atoms": "Hf6–F8", "group": "F", "length_ang": 1.981, "bond_order": 0.71, "charge": -0.56, "hydrogen_bonds_accepted": 0, "angle_from_the_leaving_atom": 96}, {"atoms": "Hf6–F9", "group": "F", "length_ang": 2.007, "bond_order": 0.66, "charge": -0.59, "hydrogen_bonds_accepted": 0, "angle_from_the_leaving_atom": 170}, {"atoms": "Hf6–O14", "group": "O(P)", "length_ang": 2.077, "bond_order": 0.63, "charge": -0.95, "hydrogen_bonds_accepted": 0, "angle_from_the_leaving_atom": 86}, {"atoms": "Hf6–O15", "group": "OH₂", "length_ang": 2.275, "bond_order": 0.34, "charge": -0.72, "hydrogen_bonds_accepted": 0, "angle_from_the_leaving_atom": 90}], "other_changing_bonds": [{"atoms": "O5–H23", "length_ang": 1.281, "bond_order": 0.34}, {"atoms": "O12–H23", "length_ang": 1.161, "bond_order": 0.47}]}, "intermediate 1", "saddle 2", "intermediate 2", "held point 1", "the products' complex"], "barrier_at_25_C_kJ_per_mol": {"ωB97M-V": 56.5, "PBE0-D3(BJ)": 48.5, "r²SCAN-D4": 47.5, "LC-ωPBE-D3(BJ)": 53.3, "ωB97M-V in C-PCM": 94.3}}, "net_reaction": {"about": "That bond's reaction with the neutral reagent, between separate molecules in the continuum with no explicit water, each at 1 mol/L but for water, which is pure. Against eight measured equilibria, ωB97M-V's net reactions are 28 kJ/mol (109%) too favourable for the four in which HF replaces a borate's OH, and 6 (47%) off on average for the rest.", "smiles": "O=P(O)(O)O + [OH][Hf]([OH])([OH])[O][Hf]([OH])([F])[F] >> O=P(O)(O)[O][Hf]([OH])([F])[F] + [OH][Hf]([OH])([OH])[OH]", "free_energy_at_25_C_kJ_per_mol": {"ωB97M-V": -11.1, "PBE0-D3(BJ)": -9.4, "r²SCAN-D4": -6.3, "LC-ωPBE-D3(BJ)": -15.2, "CCSD(T)": -6.4, "ωB97M-V in C-PCM": -4.3}, "energy_without_thermal_terms_by_ωB97M-V_kJ_per_mol": 1.8}, "other_saddles_or_held_points": {"about": "These are the structures' own B3LYP-D4 energies, with no thermal terms, above the reactants' complex. None is on the paths above.", "list": [{"between": ["the reactants' complex", "an intermediate with the bond whole, and a new group other than water on the metal"], "is_a_saddle": true, "energy_kJ_per_mol": 12.4, "changing_bonds_ang": ["Hf–O 3.17"]}]}, "starts_in_the_search": 9865, "series": ["M(OH)F₂–OM(OH)₃, in which what changes is the element M", "Hf(OH)F₂–OHf(OH)₃ with each etchant"], "structures_ang": {"the separate cluster": ["O 1.683 0.067 -0.685", "Hf -0.242 -0.059 -1.223", "O -0.786 1.502 -2.319", "O -0.652 -1.761 -2.159", "O -1.192 -0.038 0.526", "Hf -0.588 0.004 2.372", "O 1.368 0.144 2.162", "F -1.040 -1.706 3.243", "F -1.284 1.608 3.284", "H 2.404 -0.442 -1.083", "H -0.493 2.421 -2.253", "H -0.869 -1.860 -3.098", "H 1.692 0.121 1.233"], "the reactants' complex": ["O -3.235 2.646 -0.014", "Hf -1.910 1.243 -0.450", "O -0.369 2.555 -0.788", "O -2.445 0.534 -2.212", "O -0.390 -0.107 0.188", "Hf -0.224 -2.237 0.228", "O -1.796 -2.219 1.518", "F 0.348 -4.093 0.641", "F -1.287 -2.629 -1.390", "O 2.003 0.770 1.050", "P 2.839 1.073 -0.182", "O 2.166 2.259 -0.980", "O 4.269 1.667 0.235", "O 3.144 -0.104 -1.066", "O 1.439 -1.696 1.631", "O -2.960 0.048 1.098", "O 1.446 -2.036 -1.264", "H -3.609 3.065 0.771", "H -0.560 3.504 -0.805", "H -3.161 0.876 -2.767", "H -2.312 -2.996 1.776", "H 0.426 0.357 0.514", "H 1.144 2.351 -0.890", "H 4.224 2.455 0.803", "H 1.804 -0.762 1.502", "H 2.194 -2.296 1.734", "H -3.925 0.065 1.183", "H -2.618 -0.881 1.326", "H 2.119 -1.276 -1.185", "H 1.239 -2.134 -2.206"], "saddle 1": ["O 0.195 -3.625 0.327", "Hf -0.347 -1.855 1.074", "O 1.845 -1.321 0.989", "O -2.380 -2.002 0.763", "O -0.376 -0.720 -0.845", "Hf -1.542 0.649 -1.904", "O 0.036 1.221 -3.027", "F -2.575 -0.225 -3.308", "F -2.065 2.501 -1.512", "O 2.628 0.853 -0.132", "P 1.876 2.158 -0.195", "O 2.741 3.328 0.486", "O 1.775 2.667 -1.700", "O 0.525 2.199 0.467", "O -3.090 0.114 -0.411", "O -0.333 -2.364 3.010", "O -0.411 0.254 1.828", "H 1.064 -4.023 0.185", "H 2.144 -0.446 0.563", "H -2.957 -2.346 1.459", "H 0.499 0.646 -3.654", "H 0.507 -0.783 -1.248", "H 3.678 3.336 0.226", "H 1.129 2.122 -2.255", "H -2.905 -0.755 0.120", "H -3.425 0.778 0.210", "H 2.447 -2.010 0.668", "H -0.475 -1.789 3.774", "H -0.025 1.028 1.286", "H -0.184 0.412 2.757"], "intermediate 1": ["O 0.374 -3.610 0.190", "Hf -0.026 -1.877 1.076", "O 2.048 -1.189 1.020", "O -2.228 -1.785 0.998", "O -0.308 -0.990 -0.889", "Hf -1.237 0.842 -1.564", "O 0.356 1.263 -3.100", "F -2.015 -0.150 -3.108", "F -2.076 2.592 -2.027", "O 2.504 1.273 0.628", "P 1.713 2.176 -0.286", "O 1.766 3.615 0.443", "O 2.218 2.313 -1.706", "O 0.197 1.772 -0.301", "O -2.698 0.414 -0.201", "O -0.089 -2.478 2.933", "O -0.248 0.253 1.884", "H 0.556 -4.462 0.609", "H 2.239 -0.189 0.839", "H -2.705 -1.885 1.836", "H 0.635 0.572 -3.721", "H -0.143 -1.635 -1.594", "H 1.364 4.330 -0.079", "H 1.188 1.674 -2.679", "H -2.546 -0.912 0.556", "H -3.436 0.989 0.044", "H 2.683 -1.712 0.505", "H -0.295 -2.641 3.858", "H 0.308 0.488 2.644", "H -0.097 0.949 1.193"], "saddle 2": ["O 0.156 -2.282 -2.898", "Hf 0.182 -1.510 -1.073", "O 2.177 -1.019 -0.925", "O 0.283 -3.177 0.046", "O 0.115 -0.371 1.075", "Hf 1.027 1.699 1.507", "O 1.026 2.103 -0.658", "F 1.264 1.128 3.379", "F 1.854 3.455 1.816", "O -2.245 0.085 1.344", "P -2.345 1.610 1.063", "O -3.480 2.312 1.715", "O -2.450 1.787 -0.515", "O -0.941 2.194 1.468", "O 2.816 0.600 0.897", "O -0.534 0.406 -1.698", "O -2.094 -1.702 -0.675", "H 0.255 -3.203 -3.175", "H 2.770 -1.044 -1.690", "H -0.370 -3.602 0.617", "H 1.875 2.154 -1.124", "H -1.018 -0.239 1.283", "H 0.449 -1.034 1.702", "H -1.753 1.250 -1.013", "H 2.635 -0.090 0.135", "H 3.361 0.168 1.575", "H 0.419 1.454 -1.186", "H -0.670 0.496 -2.653", "H -2.380 -2.575 -0.361", "H -2.385 -1.054 0.019"], "intermediate 2": ["O -0.103 3.405 -1.634", "Hf -0.558 1.720 -0.723", "O -0.283 2.217 1.259", "O -2.561 1.786 -0.656", "O -1.010 -0.574 0.438", "Hf 0.457 -1.517 1.955", "O -0.154 0.335 2.956", "F 1.709 -2.262 3.272", "F -1.083 -2.502 2.702", "O 0.970 -4.043 -1.783", "P 0.698 -2.676 -1.259", "O -0.686 -2.081 -1.562", "O 1.796 -1.674 -1.846", "O 0.877 -2.604 0.311", "O 2.042 -0.140 1.285", "O 1.348 0.787 -0.966", "O -0.920 0.362 -2.549", "H -0.662 4.134 -1.934", "H -0.945 0.326 3.519", "H -3.250 1.245 -1.063", "H -0.224 1.153 2.316", "H -1.914 -0.463 0.779", "H -1.054 -1.212 -0.374", "H 1.635 -0.720 -1.563", "H 1.840 0.297 0.369", "H 2.340 0.563 1.884", "H 0.280 2.966 1.508", "H 2.024 1.343 -1.383", "H -0.800 -0.609 -2.326", "H -1.808 0.438 -2.935"], "held point 1": ["O -0.155 3.710 -1.512", "Hf -0.799 1.975 -0.791", "O -0.550 2.333 1.218", "O -2.724 2.376 -1.130", "O -1.393 -0.046 0.052", "Hf 1.016 -1.221 1.963", "O -0.068 0.461 2.844", "F -0.623 -2.246 2.424", "F 2.240 0.318 1.459", "O -0.923 -2.314 -1.145", "P 0.579 -2.236 -1.278", "O 1.087 -1.146 -2.203", "O 1.168 -3.602 -1.881", "O 1.231 -2.090 0.140", "O 2.280 -2.056 3.213", "O 1.310 1.151 -0.873", "O -0.725 0.735 -2.682", "H 0.735 4.080 -1.581", "H -0.883 0.269 3.335", "H -3.490 1.790 -1.067", "H -0.271 1.265 2.210", "H -1.853 -0.151 0.898", "H -1.341 -0.944 -0.407", "H 0.891 -4.400 -1.398", "H 1.725 0.986 0.005", "H 2.121 -2.871 3.710", "H -0.300 3.214 1.535", "H 1.404 0.292 -1.371", "H -0.111 -0.058 -2.656", "H -1.576 0.428 -3.031"], "the products' complex": ["O 2.995 0.307 -1.940", "Hf 2.108 -0.096 -0.195", "O -1.425 0.592 2.164", "O 0.597 1.527 -0.632", "O 0.760 -1.496 -0.767", "Hf -2.711 -0.459 0.981", "O -1.077 -1.995 0.974", "F -4.226 0.807 1.106", "F -3.631 -1.775 2.150", "O -1.260 -1.001 -2.689", "P -2.336 -0.384 -1.860", "O -1.818 0.596 -0.755", "O -3.398 0.384 -2.777", "O -3.189 -1.321 -0.962", "O 3.234 1.778 0.595", "O 3.443 -1.304 0.620", "O 1.115 0.215 1.797", "H 2.716 0.920 -2.633", "H 0.120 0.382 1.933", "H -0.356 1.210 -0.722", "H -0.302 -1.837 0.323", "H 0.171 -1.365 -1.543", "H 0.776 2.129 -1.370", "H -3.023 0.758 -3.593", "H 3.239 1.936 1.554", "H 4.148 1.907 0.292", "H -1.616 1.506 2.420", "H 4.223 -1.334 1.185", "H 1.407 -0.365 2.516", "H -0.685 -2.225 1.831"], "saddle 3": ["O 0.119 3.227 -1.565", "Hf -0.509 1.424 -0.955", "O -2.290 2.633 -0.095", "O -1.569 0.922 -2.587", "O -1.272 -0.029 0.311", "Hf 1.022 -1.762 1.942", "O 0.754 0.079 2.747", "F 2.470 -2.659 2.891", "F -0.490 -2.526 2.957", "O -0.471 -4.370 -1.495", "P -0.289 -2.965 -1.057", "O -1.679 -2.265 -0.803", "O 0.467 -2.148 -2.184", "O 0.538 -2.788 0.244", "O 2.395 -0.681 0.585", "O 1.172 0.272 -1.455", "O 0.490 2.024 1.018", "H 0.320 4.060 -1.121", "H -3.096 2.141 0.129", "H -1.948 0.047 -2.749", "H 0.162 0.202 3.504", "H -1.479 0.055 1.251", "H -1.583 -1.356 -0.320", "H 0.738 -1.206 -1.927", "H 1.961 -0.275 -0.251", "H 2.953 0.010 0.977", "H -2.577 3.418 -0.591", "H 1.783 0.623 -2.121", "H 0.628 1.310 1.716", "H 1.280 2.584 1.005"], "saddle 4": ["O 1.002 -3.449 -0.351", "Hf 0.305 -1.795 0.422", "O 2.103 -0.899 0.852", "O -0.027 1.508 -2.996", "O -0.251 -0.735 -1.141", "Hf -1.650 0.484 -1.854", "O -1.865 -2.514 0.440", "F -2.339 -0.041 -3.627", "F -3.097 -0.629 -0.948", "O 2.215 1.646 1.037", "P 1.240 2.415 0.057", "O 1.310 3.920 0.612", "O 1.748 2.359 -1.363", "O -0.191 1.970 0.255", "O -2.505 2.223 -1.304", "O 0.156 -2.850 2.468", "O -0.563 -0.136 1.690", "H 1.340 -4.311 -0.608", "H 2.200 0.620 0.948", "H 0.718 1.879 -2.399", "H -2.289 -2.760 1.278", "H -0.069 -2.344 3.266", "H 2.143 4.381 0.414", "H -2.465 -1.873 -0.019", "H -0.284 2.218 -3.605", "H -2.027 2.732 -0.630", "H 2.936 -1.322 0.598", "H 0.892 -3.436 2.713", "H -0.448 0.747 1.203", "H -0.235 -0.011 2.594"], "intermediate 3": ["O -0.764 -3.678 -0.273", "Hf -0.597 -1.967 0.759", "O -1.381 2.264 0.074", "O -2.283 -2.135 1.843", "O -1.114 -0.662 -0.624", "Hf -1.157 0.933 -1.764", "O 0.390 -3.143 2.511", "F -0.918 0.052 -3.529", "F -3.136 1.184 -1.908", "O 1.067 1.909 0.971", "P 1.836 1.583 -0.303", "O 2.726 2.896 -0.584", "O 2.736 0.374 -0.223", "O 0.843 1.468 -1.494", "O 1.599 -1.900 0.231", "O 0.088 -0.255 2.082", "O -1.145 2.976 -2.883", "H -0.725 -3.778 -1.234", "H -2.076 2.025 0.708", "H -2.572 -1.540 2.547", "H 1.264 -3.544 2.371", "H 0.588 -0.468 2.885", "H 3.336 2.804 -1.336", "H -0.149 -3.809 2.969", "H 1.880 -2.511 -0.467", "H 2.055 -1.008 0.049", "H -0.509 2.244 0.572", "H 0.492 0.583 1.693", "H -1.954 3.510 -2.945", "H -0.421 3.597 -2.698"], "saddle 5": ["O -1.598 -0.317 1.041", "Hf 0.200 -1.333 0.826", "O 2.195 1.765 1.257", "O 1.282 -0.387 2.278", "O 0.753 0.111 -0.572", "Hf 0.856 2.166 -0.464", "O -0.212 -3.016 1.778", "F 2.303 2.371 -1.801", "F 0.868 4.125 -0.028", "O -2.661 0.591 -1.271", "P -1.606 1.018 -2.389", "O -0.610 -0.184 -2.558", "O -2.340 1.377 -3.628", "O -0.745 2.171 -1.787", "O -0.742 2.154 1.154", "O 2.091 -2.383 0.060", "O -0.723 -2.399 -1.015", "H -2.280 -0.646 1.644", "H 2.345 2.474 1.903", "H 1.671 -0.819 3.051", "H 2.083 -3.348 -0.058", "H -2.270 0.235 -0.418", "H 0.139 -0.100 -1.675", "H -0.349 -3.953 1.945", "H -1.443 2.819 1.066", "H -1.193 1.257 1.218", "H -0.913 -1.764 -1.747", "H 2.520 -2.012 -0.729", "H -1.540 -2.897 -0.853", "H 1.918 0.922 1.774"]}, "run_times": ["search by a learned potential (OrbMol-v2) plus a model of solvation (30 atoms): 959 s on 32 vCPUs (AMD EPYC).", "convergence of saddles, with the descents to their ends, by B3LYP-D4 in C-PCM water, in PySCF, 11 runs (30 atoms): 818 to 5,101 s each on 16 vCPUs (AMD EPYC, Intel Xeon).", "relaxation of the lowest candidates by B3LYP-D4 in C-PCM water, in PySCF, 12 runs (30 atoms): 82 to 1,213 s each on 16 vCPUs (AMD EPYC, Intel Xeon).", "search by a learned potential (OrbMol-v2) plus a model of solvation, 7 runs (12 to 30 atoms): 80 to 2,287 s each on 16 vCPUs (AMD EPYC, Intel Xeon).", "vibrations by B3LYP-D4 in C-PCM water, in PySCF, 13 runs (30 atoms): 1,347 to 2,225 s each on 32 vCPUs (AMD EPYC, Intel Xeon).", "def2-TZVPD single points in PySCF, in four functionals in SMD water, and in ωB97M-V also in C-PCM and a vacuum, 23 runs (30 atoms): 1,282 to 2,084 s each on 8 vCPUs (AMD EPYC, Intel Xeon).", "relaxed scan of a bond by B3LYP-D4 in C-PCM water, in PySCF (30 atoms): 3,056 s on 16 vCPUs (Intel Xeon).", "relaxation of the lowest candidates by B3LYP-D4 in C-PCM water, in PySCF, 2 runs (12 to 13 atoms): 387 to 654 s each on 8 vCPUs (AMD EPYC).", "vibrations by B3LYP-D4 in C-PCM water, in PySCF, 4 runs (12 to 17 atoms): 128 to 261 s each on 16 vCPUs (AMD EPYC).", "relaxation of the lowest candidates by B3LYP-D4 in C-PCM water, in PySCF, 4 runs (8 to 17 atoms): 66 to 276 s each on 4 vCPUs (AMD EPYC, Intel Xeon).", "def2-TZVPD single points in PySCF, in four functionals in SMD water, and in ωB97M-V also in C-PCM and a vacuum, 6 runs (8 to 17 atoms): 140 to 472 s each on 4 vCPUs (AMD EPYC, Intel Xeon).", "search by a learned potential (OrbMol-v2) plus a model of solvation, 2 runs (8 to 9 atoms): 161 to 290 s each on 4 vCPUs (AMD EPYC).", "vibrations by B3LYP-D4 in C-PCM water, in PySCF, 2 runs (8 to 9 atoms): 79 to 174 s each on 4 vCPUs (AMD EPYC)."]}